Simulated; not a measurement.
{"case": "Cl as an interstitial at the interface of Si₀.₅Ge₀.₅ on Ge(001)", "method": "The results below are calculated by density functional theory, and not measured. Each follows the name of its functional. The learned potential PET-MAD relaxed 152 starting structures. From its lowest, the roomiest holes and displacements of the best, r²SCAN in our DFT code (PAW, 500 eV, Gaussian smearing of 0.1 eV) relaxed 38 to 0.02 eV/Å on a shifted 3×3 k-mesh, and gave the listed sites' values on 7×7. The cell keeps the clean superlattice's size. HSE06, also in our DFT code, ran on the whole cell at r²SCAN's structures. Its value is its difference from r²SCAN on 3×3, added to r²SCAN's. Taking that on 2×2 instead moves the energies and shifts that are given by up to 0.01 eV. Band edges are the bulk crystal's in the same functional, placed in the cell by the potential at its atoms. For the lower density, only each region's lowest site, and any undistorted rival of a distorted one, were relaxed again by r²SCAN in a wider cell, with spin where they had it and values on 4×4. The meshes leave a change of under about 0.03 eV between the densities unresolved. A site has spin only where a moment is given. Nothing has spin–orbit coupling.", "check_against_measurements": "Eight partition energies, of B, P and As between Si or Ge and SiGe and of Be and Zn at junctions on GaAs and InP, were compared with values worked out from measured concentrations, after scaling to the measured alloy where that differed. r²SCAN had the preferred side right in all eight and missed them by 0.05 eV (root mean square), and HSE06 by 0.07 eV, against 0.12 eV for guessing no preference. Arsenic was tested only against Ge, and the values on Si are means over two ordered alloys, of which that with 25% Ge gave P no preference. No measurement tested the segregation energies to the interface itself, the shifts, the offsets, any interstitial, any other dopant or host, or any other sort of junction.", "numerical_checks": "In 13 cases at such junctions, r²SCAN single points in VASP came within 0.02 eV of our DFT code's for one segregation energy each and any shift, and a finer k-mesh moved those by up to 0.02 eV. A longer search found no lower site for that energy. In eight more, with Li, Na, Cu, Br, Tl, Pb, Sc and Cd, r²SCAN in VASP came within 0.03 eV.", "limits": "This is one ordered interface at 0 K, with one dopant atom in each cell. It has no steps, dislocations, vacancies, clusters or second phases, which can dominate a real sample, and nothing tests whether so much of the dopant would dissolve.", "interface": "Calculated figures here are r²SCAN's, unless another method is named. The cell is a coherent (001) superlattice of 28 Å of Ge and 27 Å of Si₀.₅Ge₀.₅, in the diamond structure, at r²SCAN's lattice constant of Ge (a = 5.676 Å). The Si₀.₅Ge₀.₅ is stretched by 2.3% in the plane. The Si₀.₅Ge₀.₅ is an ordered stand-in for the random alloy, in which every atom has two Ge and two Si neighbours. In r²SCAN the clean cell has a gap of only 0.28 eV on a k-mesh through Γ, so a small shift of the bands can move charge between the layers. The atoms and the period were relaxed in r²SCAN from the ideal lattice's sites. No intermixed or stepped interface was tried, and there are no dislocations.", "definitions": "The segregation energy is that of the cell with Cl on the lowest site found at the interface, less that with it on the lowest found in one side's interior, both as an interstitial. It is negative where the dopant prefers the interface, which reaches from about 2.8 Å under the boundary to 2.7 Å over it. The boundary is the height at which Ge, below, meets Si₀.₅Ge₀.₅. The energies in sites count from that lowest site at the interface. Every cell is neutral and has one dopant, so in an interior too the dopants form a sheet. Its carriers can pass to the other side, 1 to 2 nm away, so that reference isn't a bulk crystal's at a set Fermi level. The shift is the rise that the dopant gives to the bands of Si₀.₅Ge₀.₅ against those of Ge, from the electrostatic potential at each side's deep atoms, followed along its slope to the boundary. Only one of the cell's two interfaces is doped. An offset is the edge of Si₀.₅Ge₀.₅ less that of Ge. It wasn't tried in place of Ge or Si, where it may lie lower.", "warnings": ["The alloy is one ordered arrangement. In r²SCAN two such alloys on Si departed from a steady trend with Ge by about 0.1 eV in the conduction offset and 0.06 eV in donors' energies, so smaller values needn't have a random alloy's sign."], "dopant_density_in_1e14_per_cm2": 1.55, "segregation_energy_eV": {"from the interior of Ge": {"r2SCAN": -0.18, "HSE06": -0.21}, "from the interior of Si₀.₅Ge₀.₅": {"r2SCAN": 0.01, "HSE06": 0.01}}, "band_offset_shift_eV": {"r2SCAN": null, "HSE06": null}, "lowest_site_at_the_interface": {"relaxed_in": "r2SCAN", "place": "the interface", "sort": "as an interstitial", "height_over_the_boundary_A": 0.7, "neighbours": "1 Si at 2.14 Å and 1 Ge at 2.41 Å", "largest_move_of_another_atom_A": 1.0}, "partition_energy_eV": {"inside Si₀.₅Ge₀.₅ less inside Ge": {"r2SCAN": -0.2, "HSE06": -0.21}}, "band_offsets_eV": {"r2SCAN": {"clean": {"valence": -0.09, "conduction": -0.13}}, "HSE06": {"clean": {"valence": -0.11, "conduction": -0.23}}}, "at_a_lower_density_in_r2SCAN": {"dopant_density_in_1e14_per_cm2": 0.78, "segregation_energy_eV": {"from the interior of Ge": -0.22, "from the interior of Si₀.₅Ge₀.₅": 0.14}, "band_offset_shift_eV": null, "neighbours_at_the_interface": "1 Si at 2.14 Å and 1 Ge at 2.33 Å"}, "sites": [{"relaxed_in": "r2SCAN", "place": "the interior of Ge", "sort": "as an interstitial", "height_over_the_boundary_A": -14.9, "neighbours": "2 Ge at 2.33 Å", "largest_move_of_another_atom_A": 0.8, "counts_as_the_interface": false, "energy_eV": {"r2SCAN": 0.18, "HSE06": 0.21}}, {"relaxed_in": "r2SCAN", "place": "the interior of Ge", "sort": "as an interstitial", "height_over_the_boundary_A": -13.4, "neighbours": "2 Ge at 2.32 to 2.33 Å", "largest_move_of_another_atom_A": 0.8, "counts_as_the_interface": false, "energy_eV": {"r2SCAN": 0.18}}, {"relaxed_in": "r2SCAN", "place": "the interface", "sort": "as an interstitial", "height_over_the_boundary_A": 0.6, "neighbours": "2 Si at 2.18 to 2.22 Å", "largest_move_of_another_atom_A": 0.8, "counts_as_the_interface": true, "energy_eV": {"r2SCAN": 0.02}, "band_offset_shift_eV": {"r2SCAN": null}}, {"relaxed_in": "r2SCAN", "place": "the interface", "sort": "as an interstitial", "height_over_the_boundary_A": 0.7, "neighbours": "1 Si at 2.14 Å and 1 Ge at 2.41 Å", "largest_move_of_another_atom_A": 1.0, "counts_as_the_interface": true, "energy_eV": {"r2SCAN": 0.0, "HSE06": 0.0}, "band_offset_shift_eV": {"r2SCAN": null, "HSE06": null}}, {"relaxed_in": "r2SCAN", "place": "the interface", "sort": "as an interstitial", "height_over_the_boundary_A": 0.7, "neighbours": "1 Si at 2.14 Å and 1 Ge at 2.42 Å", "largest_move_of_another_atom_A": 1.0, "counts_as_the_interface": true, "energy_eV": {"r2SCAN": 0.02, "HSE06": 0.01}, "band_offset_shift_eV": {"r2SCAN": null, "HSE06": null}}, {"relaxed_in": "r2SCAN", "place": "the interface", "sort": "as an interstitial", "height_over_the_boundary_A": 2.0, "neighbours": "1 Si at 2.14 Å and 1 Ge at 2.40 Å", "largest_move_of_another_atom_A": 1.0, "counts_as_the_interface": true, "energy_eV": {"r2SCAN": 0.03}, "band_offset_shift_eV": {"r2SCAN": null}}, {"relaxed_in": "r2SCAN", "place": "the interior of Si₀.₅Ge₀.₅", "sort": "as an interstitial", "height_over_the_boundary_A": 13.0, "neighbours": "1 Si at 2.14 Å and 1 Ge at 2.38 Å", "largest_move_of_another_atom_A": 0.9, "counts_as_the_interface": false, "energy_eV": {"r2SCAN": 0.04}}, {"relaxed_in": "r2SCAN", "place": "the interior of Si₀.₅Ge₀.₅", "sort": "as an interstitial", "height_over_the_boundary_A": 13.0, "neighbours": "2 Si at 2.18 to 2.21 Å", "largest_move_of_another_atom_A": 0.8, "counts_as_the_interface": false, "energy_eV": {"r2SCAN": -0.01, "HSE06": -0.01}}], "change_in_an_electrons_potential_energy": {"about": "In r²SCAN, with the dopant on that lowest site: the median over the other atoms in slices of 4 Å, against the deep atoms of Ge.", "height_over_the_boundary_A": [-26, -22, -18, -13, -10, -6, -2, 2, 6, 10, 14, 18, 23, 26], "eV": [0.08, 0.05, 0.02, 0.0, -0.03, -0.05, -0.09, -0.1, 0.04, 0.11, 0.14, 0.14, 0.12, 0.1]}, "why_null": ["For r²SCAN's shift, HSE06's shift, the lower density's shift and a shift in sites: the doped cell has a partly filled band or bent bands, so that the shift depends on where it's read."], "structures": {"about": "Cartesian positions in Å, both relaxed in r²SCAN. The doped one has the lowest site at the interface, and began from PET-MAD's relaxed structure. Atoms count from 1.", "cell": [[8.0271, 0.0, 0.0], [0.0, 8.0271, 0.0], [0.0, 0.0, 55.6562]], "boundary_z": 28.35, "clean": ["Ge 0.008 -0.032 0.708", "Ge 4.022 3.981 0.708", "Ge 4.005 0.029 0.694", "Ge -0.008 4.042 0.694", "Ge 2.010 0.008 2.128", "Ge 6.024 4.022 2.128", "Ge 6.017 -0.009 2.113", "Ge 2.004 4.005 2.113", "Ge 1.998 2.010 3.546", "Ge 6.011 6.024 3.546", "Ge 2.015 6.017 3.530", "Ge 6.029 2.003 3.531", "Ge 4.017 2.008 4.949", "Ge 0.003 6.022 4.949", "Ge 4.010 6.019 4.964", "Ge -0.004 2.006 4.964", "Ge 0.001 -0.003 6.376", "Ge 4.015 4.010 6.376", "Ge 4.012 0.004 6.374", "Ge -0.001 4.017 6.374", "Ge 2.007 0.002 7.794", "Ge 6.021 4.015 7.794", "Ge 6.020 -0.001 7.792", "Ge 2.006 4.013 7.792", "Ge 2.006 2.008 9.213", "Ge 6.019 6.021 9.213", "Ge 2.008 6.020 9.210", "Ge 6.022 2.007 9.210", "Ge 4.015 2.008 10.629", "Ge 0.001 6.021 10.629", "Ge 4.013 6.021 10.631", "Ge 0.000 2.008 10.631", "Ge 0.000 0.001 12.048", "Ge 4.014 4.014 12.048", "Ge 4.014 0.002 12.049", "Ge 0.001 4.015 12.049", "Ge 2.007 0.002 13.467", "Ge 6.021 4.015 13.467", "Ge 6.021 0.001 13.467", "Ge 2.008 4.015 13.467", "Ge 2.007 2.008 14.886", "Ge 6.021 6.022 14.885", "Ge 2.008 6.022 14.885", "Ge 6.021 2.008 14.885", "Ge 4.014 2.008 16.304", "Ge 0.001 6.021 16.304", "Ge 4.014 6.022 16.304", "Ge 0.001 2.009 16.304", "Ge 0.000 0.002 17.721", "Ge 4.014 4.016 17.721", "Ge 4.015 0.002 17.723", "Ge 0.001 4.015 17.724", "Ge 2.006 0.002 19.140", "Ge 6.019 4.015 19.140", "Ge 6.023 0.002 19.142", "Ge 2.009 4.016 19.142", "Ge 2.008 2.008 20.558", "Ge 6.022 6.021 20.558", "Ge 2.007 6.023 20.560", "Ge 6.021 2.010 20.560", "Ge 4.013 2.005 21.979", "Ge 0.000 6.018 21.978", "Ge 4.016 6.025 21.976", "Ge 0.002 2.012 21.976", "Ge -0.003 0.003 23.388", "Ge 4.011 4.016 23.388", "Ge 4.018 0.000 23.404", "Ge 0.004 4.013 23.403", "Ge 1.999 -0.002 24.807", "Ge 6.013 4.011 24.807", "Ge 6.030 0.005 24.822", "Ge 2.016 4.018 24.821", "Ge 2.011 2.000 26.224", "Ge 6.025 6.013 26.224", "Ge 2.005 6.030 26.239", "Ge 6.018 2.016 26.239", "Ge 4.007 1.978 27.658", "Ge -0.007 5.991 27.659", "Ge 4.023 6.053 27.644", "Ge 0.010 2.039 27.644", "Ge -0.031 0.010 29.034", "Ge 3.982 4.023 29.034", "Si 4.040 -0.006 29.048", "Si 0.026 4.007 29.048", "Ge 2.024 -0.031 30.397", "Ge 6.037 3.982 30.397", "Si 6.000 0.026 30.411", "Si 1.986 4.040 30.411", "Ge 2.036 2.024 31.762", "Ge 6.049 6.037 31.763", "Si 1.978 6.001 31.776", "Si 5.992 1.987 31.776", "Si 4.031 1.984 33.140", "Si 0.017 5.998 33.140", "Ge 3.994 6.042 33.127", "Ge -0.020 2.029 33.127", "Ge -0.025 -0.020 34.498", "Ge 3.989 3.993 34.498", "Si 4.034 0.017 34.499", "Si 0.020 4.031 34.499", "Ge 2.027 -0.025 35.862", "Ge 6.040 3.989 35.862", "Si 5.998 0.020 35.864", "Si 1.985 4.033 35.864", "Ge 2.028 2.027 37.227", "Ge 6.042 6.040 37.227", "Si 1.984 5.998 37.229", "Si 5.997 1.986 37.229", "Si 4.032 1.985 38.594", "Si 0.019 5.999 38.593", "Ge 3.991 6.041 38.592", "Ge -0.023 2.028 38.591", "Ge -0.024 -0.022 39.957", "Ge 3.990 3.991 39.958", "Si 4.032 0.019 39.957", "Si 0.019 4.033 39.957", "Ge 2.026 -0.023 41.322", "Ge 6.041 3.991 41.322", "Si 5.998 0.020 41.322", "Si 1.984 4.034 41.322", "Ge 2.027 2.028 42.687", "Ge 6.040 6.042 42.687", "Si 1.984 5.999 42.687", "Si 5.998 1.985 42.686", "Si 4.032 1.986 44.051", "Si 0.019 5.999 44.052", "Ge 3.990 6.041 44.051", "Ge -0.024 2.028 44.051", "Ge -0.023 -0.023 45.417", "Ge 3.990 3.991 45.417", "Si 4.032 0.020 45.415", "Si 0.018 4.034 45.415", "Ge 2.028 -0.022 46.781", "Ge 6.041 3.992 46.782", "Si 5.997 0.020 46.780", "Si 1.983 4.034 46.780", "Ge 2.026 2.029 48.146", "Ge 6.039 6.043 48.146", "Si 1.984 5.998 48.144", "Si 5.998 1.985 48.144", "Si 4.033 1.988 49.509", "Si 0.019 6.002 49.509", "Ge 3.988 6.038 49.511", "Ge -0.025 2.025 49.510", "Ge -0.021 -0.023 50.881", "Ge 3.993 3.990 50.882", "Si 4.030 0.021 50.868", "Si 0.016 4.034 50.868", "Ge 2.034 -0.018 52.246", "Ge 6.048 3.996 52.246", "Si 5.991 0.019 52.233", "Si 1.977 4.032 52.233", "Ge 2.022 2.038 53.612", "Ge 6.037 6.051 53.611", "Si 1.986 5.993 53.598", "Si 5.999 1.980 53.598", "Si 4.039 2.013 54.960", "Si 0.026 6.026 54.961", "Ge 3.981 6.011 54.974", "Ge -0.033 1.997 54.974"], "doped": ["Ge 0.026 -0.030 0.718", "Ge 4.040 3.984 0.719", "Ge 4.023 0.031 0.704", "Ge 0.009 4.045 0.704", "Ge 2.030 0.009 2.133", "Ge 6.044 4.023 2.133", "Ge 6.037 -0.008 2.118", "Ge 2.024 4.005 2.118", "Ge 2.026 2.011 3.546", "Ge 6.039 6.024 3.545", "Ge 2.043 6.017 3.530", "Ge 6.057 2.004 3.529", "Ge 4.048 2.008 4.942", "Ge 0.034 6.021 4.942", "Ge 4.040 6.018 4.958", "Ge 0.026 2.005 4.959", "Ge 0.039 -0.005 6.365", "Ge 4.053 4.009 6.365", "Ge 4.051 0.003 6.362", "Ge 0.037 4.016 6.363", "Ge 2.049 0.000 7.777", "Ge 6.061 4.013 7.779", "Ge 6.060 -0.003 7.776", "Ge 2.047 4.011 7.775", "Ge 2.055 2.005 9.190", "Ge 6.067 6.019 9.192", "Ge 2.057 6.018 9.188", "Ge 6.070 2.004 9.189", "Ge 4.065 2.004 10.603", "Ge 0.053 6.019 10.601", "Ge 4.063 6.018 10.605", "Ge 0.052 2.003 10.603", "Ge 0.061 -0.003 12.017", "Ge 4.071 4.010 12.017", "Ge 4.072 -0.002 12.019", "Ge 0.061 4.011 12.013", "Ge 2.068 -0.003 13.434", "Ge 6.084 4.010 13.424", "Ge 6.084 -0.004 13.430", "Ge 2.067 4.009 13.431", "Ge 2.075 2.004 14.848", "Ge 6.092 6.013 14.838", "Ge 2.075 6.015 14.847", "Ge 6.093 2.006 14.839", "Ge 4.091 2.006 16.253", "Ge 0.068 6.013 16.260", "Ge 4.091 6.012 16.251", "Ge 0.068 2.004 16.261", "Ge 0.072 -0.006 17.670", "Ge 4.097 4.009 17.671", "Ge 4.104 -0.006 17.657", "Ge 0.078 4.009 17.681", "Ge 2.098 -0.007 19.054", "Ge 6.098 4.008 19.098", "Ge 6.097 -0.006 19.094", "Ge 2.095 4.009 19.085", "Ge 2.109 1.984 20.474", "Ge 6.104 6.015 20.515", "Ge 2.107 6.031 20.481", "Ge 6.104 1.999 20.514", "Ge 4.088 1.989 21.925", "Ge 0.112 6.030 21.896", "Ge 4.090 6.023 21.929", "Ge 0.116 1.984 21.888", "Ge 0.105 -0.002 23.330", "Ge 4.074 4.005 23.327", "Ge 4.103 -0.006 23.368", "Ge 0.161 4.003 23.264", "Ge 2.086 -0.010 24.786", "Ge 6.165 3.998 24.594", "Ge 6.137 0.001 24.758", "Ge 2.086 4.004 24.804", "Ge 2.094 1.983 26.230", "Ge 6.206 5.932 26.048", "Ge 2.094 6.023 26.231", "Ge 6.190 2.084 26.082", "Ge 4.216 2.089 27.496", "Ge 0.029 5.981 27.650", "Ge 4.246 5.945 27.464", "Ge 0.046 2.037 27.654", "Ge -0.422 0.004 29.031", "Ge 4.034 4.035 29.023", "Si 4.534 0.001 28.662", "Si 0.026 4.008 29.065", "Ge 1.129 -0.009 31.038", "Ge 6.037 3.985 30.439", "Si 5.785 0.028 30.578", "Si 1.992 4.057 30.413", "Ge 1.983 2.131 31.878", "Ge 5.983 6.006 31.857", "Si 1.890 5.905 31.913", "Si 5.936 2.025 31.867", "Si 3.977 2.019 33.236", "Si -0.065 5.950 33.275", "Ge 3.923 6.030 33.221", "Ge -0.087 2.093 33.252", "Ge -0.073 -0.011 34.560", "Ge 3.926 4.003 34.620", "Si 3.980 0.028 34.571", "Si -0.081 4.041 34.678", "Ge 1.975 -0.014 35.939", "Ge 5.955 3.999 36.014", "Si 5.946 0.031 35.935", "Si 1.919 4.044 35.980", "Ge 1.980 2.028 37.318", "Ge 5.988 6.069 37.327", "Si 1.937 6.016 37.319", "Si 5.940 1.977 37.329", "Si 3.981 1.982 38.686", "Si -0.027 6.016 38.678", "Ge 3.940 6.064 38.684", "Ge -0.071 2.029 38.677", "Ge -0.061 -0.014 40.046", "Ge 3.950 4.000 40.031", "Si 3.987 0.029 40.054", "Si -0.021 4.042 40.029", "Ge 1.986 -0.014 41.409", "Ge 6.003 3.999 41.391", "Si 5.961 0.028 41.402", "Si 1.946 4.042 41.391", "Ge 1.996 2.041 42.758", "Ge 6.011 6.047 42.756", "Si 1.952 6.004 42.757", "Si 5.968 1.996 42.755", "Si 4.005 1.995 44.115", "Si -0.010 6.004 44.116", "Ge 3.962 6.046 44.114", "Ge -0.052 2.038 44.116", "Ge -0.044 -0.015 45.473", "Ge 3.970 3.998 45.476", "Si 4.011 0.027 45.470", "Si -0.003 4.041 45.476", "Ge 2.010 -0.015 46.832", "Ge 6.023 3.998 46.835", "Si 5.979 0.026 46.830", "Si 1.966 4.040 46.832", "Ge 2.015 2.035 48.192", "Ge 6.028 6.050 48.192", "Si 1.973 6.005 48.190", "Si 5.986 1.990 48.190", "Si 4.024 1.993 49.549", "Si 0.011 6.007 49.548", "Ge 3.980 6.045 49.550", "Ge -0.034 2.030 49.550", "Ge -0.022 -0.018 50.915", "Ge 3.992 3.995 50.914", "Si 4.028 0.026 50.902", "Si 0.015 4.039 50.901", "Ge 2.035 -0.014 52.274", "Ge 6.049 4.000 52.273", "Si 5.992 0.022 52.260", "Si 1.978 4.036 52.260", "Ge 2.031 2.041 53.634", "Ge 6.044 6.054 53.634", "Si 1.994 5.996 53.619", "Si 6.007 1.983 53.619", "Si 4.050 2.016 54.976", "Si 0.036 6.029 54.976", "Ge 3.991 6.013 54.990", "Ge -0.022 2.000 54.990", "Cl 2.423 -0.102 29.010"]}, "run_times": ["r²SCAN relaxation in our DFT code, 41 runs (160 to 161 atoms): 175 to 797 s each on 16 vCPUs (AMD EPYC).", "search of the dopant's sites with the learned potential PET-MAD (160 atoms): 357 s on 16 vCPUs (AMD EPYC).", "r²SCAN relaxation in our DFT code, 10 runs (161 to 321 atoms): 155 to 1,254 s each on 32 vCPUs (AMD EPYC).", "r²SCAN single point in our DFT code, 17 runs (160 to 161 atoms): 202 to 310 s each on 32 vCPUs (AMD EPYC).", "HSE06 single point in our DFT code, 5 runs (160 to 161 atoms): 334 to 571 s each on 60 vCPUs (AMD EPYC, Intel Xeon).", "r²SCAN single point in our DFT code, 10 runs (160 to 161 atoms): 74 to 195 s each on 16 vCPUs (AMD EPYC).", "HSE06 single point in our DFT code, 5 runs (160 to 161 atoms): 147 to 191 s each on 32 vCPUs (AMD EPYC).", "r²SCAN single point in our DFT code, 4 runs (320 to 321 atoms): 372 to 485 s each on 60 vCPUs (AMD EPYC, Intel Xeon).", "r²SCAN band edges of a bulk crystal in our DFT code, 4 runs (2 to 8 atoms): 4 to 16 s each on 16 vCPUs (AMD EPYC).", "HSE06 band edges of a bulk crystal in our DFT code, 2 runs (2 to 8 atoms): 6 to 23 s each on 16 vCPUs (AMD EPYC)."]}